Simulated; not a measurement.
{"title": "Selective deposition: binding and first reactions of OctPO₃H₂ [octylphosphonic acid] on bare W(110)", "notation": "A star marks what is bound to the surface.", "series": [{"series": "Selective deposition: OctPO₃H₂ [octylphosphonic acid] on each surface", "what_changes": "the surface"}, {"series": "Selective deposition: each inhibitor on bare W(110)", "what_changes": "the inhibitor"}], "method": {"slab": "The slab was cut from the bulk crystal, with 4 atomic layers. The lowest 2 are held at the bulk's places. Its pattern was then repeated in a wider cell. For this record DFT relaxed all but the 42 held atoms of the slab's 84 (W₈₄), in a periodic cell of 12.94 by 12.94 Å at 118° (1.48 nm²) that is 30 Å high.", "dft": "Plane-wave PAW DFT, with a cutoff of 540 eV (around which the plane waves fade out), a 3×3 mesh of k-points shifted from Γ by 0.5 and 0.5 of a step, Gaussian smearing of 0.2 eV and a dipole correction. Each gas is one molecule in a box, at the same cutoff. Structures were converged on r²SCAN+rVV10's own forces, to 0.03 eV/Å unless a doubt says otherwise, by our optimiser, in which a learned potential only chooses the next point. Each energy is then a single point with a search for lower electronic states, magnetic ones included. The values in optB88-vdW, rev-vdW-DF2 and RPBE are such single points on r²SCAN+rVV10's structures, and not those methods' own minima or saddles. RPBE has no dispersion term, so can put a state that dispersion binds, as it does a large adsorbed molecule, far too high.", "search_for_poses": "Poses of the whole molecule were proposed by the learned potential PET-MAD-S 1.6.0 and another learned potential, from 240 starts and by brief heating. DFT relaxed 6 of the lowest. The bound state is the lowest that stayed whole, of those and of the reactions' own starts, and a lower one may exist.", "search_for_reactions": "The sorts of reaction were chosen by rule, from the molecule's groups and the face's sites. Each was searched with the potential PET-MAD (PET-MAD-S 1.6, learned from r²SCAN without spin), with D3(BJ) added, from many docked starts at a few sites of each kind and from the lowest poses, by climbing from half-made bonds and by driving them. DFT followed the likeliest paths of the likeliest sorts, going by their tops and by how firmly their products are held. A product is its own path's, and a lower one may lie at another site. A saddle has a negative curvature in DFT, and was followed down on both sides. No barrier was searched for between the gas, the bound state and a path's own start. A lower path, or another reaction altogether, may exist.", "warnings": "The optimiser's points go through the program's interface for dynamics, which can warn of a trajectory's energy whenever the search jumps to an unrelated structure. A real change of electronic state at a given structure shows against its single point, and is then listed as a doubt.", "states": "All of these are r²SCAN+rVV10's, unless a key names another method. An atom's number is its place in the cell, and a bonded neighbour is any atom within about 1.3 times the sum of the covalent radii, which at a saddle can be a mere contact. Energies count from the surface before the step, with any arriving gas far away. An imaginary wavenumber is from DFT's curvature along a direction that the optimiser's model gave, so its size is a lower limit. Where a molecule has no bound empty level, its LUMO is a state of its box. A d band's centre is taken from 10 eV below the Fermi level to 5 eV above. The dipole is the whole cell's, and is positive where its positive end is on top. Lists of vibrations hold the other atoms still, and so can give a smaller imaginary one. Positions are those of the molecule and the atoms that hold it, with the vacuum along +z."}, "known_errors": ["This method's transition states missed our check against measurements: r²SCAN+rVV10 put 18 of 19, mostly of small molecules on silicon and metals, lower against the gas than experiments do, and was off by 0.38 eV on average (76% of their mean size, or 3.7 decades in a rate at 250 °C), and rev-vdW-DF2 by 0.30 eV (59%). A second check judged r²SCAN+rVV10's mean errors by pass marks that we fixed beforehand. Its measurements are mostly of small molecules, and its desorptions mostly of weakly bound ones, near 200 K. The 55 free-energy barriers to desorption from metals were 22% off, mostly too high, which passes, but is no better than guessing one value for all (rev-vdW-DF2 was 30% off, mostly too low, and misses). Without Au and Ag r²SCAN+rVV10's error is 32%, which would miss. The 31 on bare oxides and graphite were 18% off, which passes (rev-vdW-DF2 was 29% off, and misses). The 20 prefactors of desorption were 1.5 decades off, mostly too high, which only just passes, but is no better than guessing one value for all. The 16 free-energy barriers to a first reaction on metals were 26% off, mostly too low, which misses (rev-vdW-DF2 was 26% off, mostly too low, and misses). The 14 free-energy barriers to a layer's decomposition on metals were 51% off, mostly too high, which misses, and is no better than guessing one value for all (rev-vdW-DF2 was 50% off, and misses). The worst was four times too high, in a perfect layer that left its fragments no free site, and 3 more layers gave no value. The 10 chances that a precursor reacts at a collision were 4.2 decades off, too high in 8, which misses, and is no better than guessing one value for all (rev-vdW-DF2 was 4.0 decades off, too high in 8, and misses). About half of those references are our estimates from the dose that saturates a face, whereas the calculation is for its best site. The 12 chances that H₂ or CH₄ reacts at a collision with a metal were 1.6 decades off, too high in 12, which passes (rev-vdW-DF2 was 1.0 decades off, too high in 10, and passes). The 43 full layers' densities were 27% off, which misses. On metals the outcome was right for 42 of 43 molecules that react on heating, and 18 of 27 that leave whole, which misses. Another 5 of its slowest cases hadn't ended. No rate was checked for a precursor of Mo, Ru or Hf, on a native oxide, or for any precursor on a layer.", "In r²SCAN+rVV10, 39 bound states moved by 0.02 eV on average (1% of the binding), and by 0.2 eV at most. The tops of 34 fastest reactions moved by 0.11 eV (11% of the barrier): four were lower by 0.1 to 0.5 eV, and three were higher, the worst by 0.8 and 1.2 eV. Once a slower reaction's top fell by 0.5 eV, which made it the fastest. Both searches share their potentials and their rules for sites, so they can miss the same path.", "Outside the rates, energies are electronic ones, extrapolated to no smearing, with no zero-point, thermal or entropy terms and no spin–orbit coupling. They hold for this slab and coverage, and the slab's size wasn't varied for this case.", "The face is one ideal slab, without steps, defects or impurities other than any that its description names, and it carries one such molecule in each cell.", "These are calculated steps on ideal slabs, and no forecast of whether or where a film grows, even where the methods agree. A rule that we built on such steps called 22 of 50 published cases of selective deposition rightly (44%), where always saying “no selectivity” gets 25."], "doubts": ["Some of these results are doubtful; see the notes after them."], "binding": {"value": {"quantity": "adsorption energy, which is negative where it binds. With its sign turned it's the barrier to desorption, if none lies in the way of adsorption", "eV": {"r²SCAN+rVV10": -2.48, "optB88-vdW": -2.31, "rev-vdW-DF2": -2.14, "RPBE": -0.12}, "agreement": "The slab's 3 methods with dispersion agree on the sign, and span 0.34 eV, or 14% of r²SCAN+rVV10's value. RPBE, without dispersion, has the same sign as r²SCAN+rVV10."}, "relaxed_poses_above_the_lowest_in_r²SCAN+rVV10_eV": "0.00, 0.00, 0.04, 0.04, 0.05, 0.09. These are the relaxations' own energies, before any search for a lower magnetic state.", "held_by": "1 bond between its O and the face's W", "shortest_distances_Å": {"its O to the face's W": 2.09}, "its_most_stretched_bond": "O–H, by 4%", "states": {"the surface alone": {"bonded_neighbours_Å": {"W67": "10 W at 2.68 to 3.16", "W78": "10 W at 2.68 to 3.16"}, "bader_charges_e": {"W67": -0.06, "W78": -0.06}, "work_function_eV": 4.99, "d_band_centres_from_the_fermi_level_eV": {"W67": -0.19, "W78": -0.19}, "dipole_e_Å": 0.07}, "the free molecule": {"bonded_neighbours_Å": {"P93": "O94 1.47, O95 1.60, O96 1.60, C92 1.79", "O94": "P93 1.47", "H100": "C86 1.10"}, "bader_charges_e": {"P93": 3.63, "O94": -1.54, "H100": -0.03}, "homo_lumo_gap_eV": {"r²SCAN+rVV10": 6.79}}, "the bound molecule": {"bonded_neighbours_Å": {"W67": "O94 2.09, 10 W at 2.76 to 3.22", "W78": "10 W at 2.68 to 3.17", "P93": "O94 1.51, O95 1.57, O96 1.57, C92 1.78", "O94": "P93 1.51, W67 2.09", "H100": "C86 1.11"}, "bader_charges_e": {"W67": 0.34, "W78": -0.02, "P93": 3.63, "O94": -1.52, "H100": -0.07, "sum over the atoms from the gas": -0.16}, "work_function_eV": 3.97, "dipole_e_Å": 0.91}}, "vibrations": {"method": "r²SCAN+rVV10, harmonic, with imaginary wavenumbers written as negative", "moving_atoms": "C8H19O3P", "zero_point_energy_less_the_reactants_eV": -0.05, "wavenumbers_per_cm": [3706, 3065, 3058, 3048, 3040, 3027, 3019, 3012, 3000, 2999, 2984, 2972, 2967, 2956, 2953, 2940, 2937, 2910, 2787, 1497, 1488, 1482, 1474, 1465, 1460, 1449, 1430, 1421, 1388, 1384, 1377, 1373, 1341, 1333, 1330, 1313, 1301, 1291, 1260, 1252, 1226, 1215, 1181, 1132, 1105, 1077, 1075, 1068, 1050, 1050, 1042, 1018, 1009, 997, 986, 946, 924, 906, 888, 832, 782, 765, 718, 707, 693, 588, 507, 495, 463, 446, 380, 367, 337, 316, 298, 283, 219, 200, 187, 180, 166, 150, 135, 126, 115, 111, 98, 84, 72, 58, 55, 32, 25]}, "positions_Å": "W67 -0.77 10.92 12.82; W78 3.87 18.57 12.65; C85 3.34 20.19 16.28; C86 3.74 18.73 16.13; C87 2.62 17.76 16.47; C88 3.04 16.30 16.46; C89 1.85 15.36 16.57; C90 2.23 13.88 16.61; C91 1.00 12.98 16.55; C92 1.38 11.50 16.44; P93 -0.01 10.45 16.08; O94 -0.82 10.93 14.90; O95 0.45 8.96 15.94; O96 -0.88 10.48 17.39; H97 3.24 20.46 17.34; H98 4.05 20.86 15.79; H99 2.37 20.38 15.81; H100 4.05 18.54 15.08; H101 4.64 18.51 16.71; H102 1.80 17.91 15.75; H103 2.20 18.02 17.45; H104 3.58 16.08 15.53; H105 3.75 16.11 17.27; H106 1.19 15.53 15.70; H107 1.25 15.62 17.45; H108 2.81 13.67 17.51; H109 2.88 13.66 15.76; H110 0.36 13.14 17.42; H111 0.41 13.26 15.67; H112 2.08 11.34 15.61; H113 1.87 11.13 17.34; H114 0.68 8.68 15.01; H115 -1.74 10.06 17.29"}, "reactions": [{"sort": "scission of its O–H bond", "equation": "OctPO₃H₂ → C₈H₁₈O₃P* + H*, by O–H scission", "reacting_bonds": {"where_the_path's_search_began": "over one W atom", "bonds_to_break": ["O95–H114"], "pairs_that_the_search_drew_together": ["H114–W64", "O95–W64"]}, "outcome": "One saddle was found on the path.", "doubts": ["Some of these results are doubtful; see the notes after them."], "values": [{"quantity": "barrier, from the bound molecule to the highest saddle", "eV": {"r²SCAN+rVV10": 0.2, "optB88-vdW": 0.24, "rev-vdW-DF2": 0.21, "RPBE": 0.27}, "agreement": "The slab's 3 methods with dispersion span 0.04 eV, or 20% of r²SCAN+rVV10's value."}, {"quantity": "energy of the highest saddle, from the reactants apart", "eV": {"r²SCAN+rVV10": -2.28, "optB88-vdW": -2.08, "rev-vdW-DF2": -1.93, "RPBE": 0.15}, "agreement": "The slab's 3 methods with dispersion agree on the sign, and span 0.35 eV, or 15% of r²SCAN+rVV10's value. RPBE, without dispersion, has the opposite sign to r²SCAN+rVV10."}, {"quantity": "reaction energy with all the products on the surface, from the reactants apart", "eV": {"r²SCAN+rVV10": -4.16, "optB88-vdW": -3.84, "rev-vdW-DF2": -3.67, "RPBE": -1.39}, "agreement": "The slab's 3 methods with dispersion agree on the sign, and span 0.49 eV, or 12% of r²SCAN+rVV10's value. RPBE, without dispersion, has the same sign as r²SCAN+rVV10."}], "states": [{"state": "the path's start", "is": "a minimum", "energy_eV": -2.43, "lengths_Å": {"O95–H114": 0.99, "H114–W64": 2.79, "O95–W64": 3.59}, "bonded_neighbours_Å": {"W64": "10 W at 2.66 to 3.19", "O95": "H114 0.99, P93 1.57", "H114": "O95 0.99"}, "bader_charges_e": {"W64": -0.12, "O95": -1.44, "H114": 0.58, "sum over the atoms from the gas": -0.15}, "work_function_eV": 4.04, "dipole_e_Å": 0.85, "other_bonds_since_the_reactants": "W65–O94 formed"}, {"state": "the saddle", "is": "a saddle", "energy_eV": -2.28, "lengths_Å": {"O95–H114": 1.14, "H114–W64": 2.21, "O95–W64": 2.49}, "imaginary_wavenumber_per_cm": 665, "bonded_neighbours_Å": {"W64": "O95 2.49, 10 W at 2.70 to 3.20", "O95": "H114 1.14, P93 1.57, W64 2.49", "H114": "O95 1.14"}, "bader_charges_e": {"W64": 0.1, "O95": -1.45, "H114": 0.32, "sum over the atoms from the gas": -0.41}, "work_function_eV": 4.04, "dipole_e_Å": 0.85, "other_bonds_since_the_reactants": "W65–O94 formed"}, {"state": "the path's end", "is": "a minimum", "energy_eV": -4.16, "lengths_Å": {"O95–H114": 3.7, "H114–W64": 3.66, "O95–W64": 2.08}, "bonded_neighbours_Å": {"W64": "O95 2.08, 10 W at 2.71 to 3.23", "O95": "P93 1.53, W64 2.08", "H114": "W82 1.92, W81 2.04, W77 2.05"}, "bader_charges_e": {"W64": 0.36, "O95": -1.5, "H114": -0.51, "sum over the atoms from the gas": -1.3}, "work_function_eV": 3.97, "dipole_e_Å": 0.91, "other_bonds_since_the_reactants": "W65–O94, W77–H114, W81–H114 and W82–H114 formed"}], "vibrations_at_its_top": {"method": "r²SCAN+rVV10, harmonic, with imaginary wavenumbers written as negative", "moving_atoms": "C8H19O3P", "zero_point_energy_less_the_reactants_eV": -0.18, "wavenumbers_per_cm": [3714, 3084, 3058, 3046, 3044, 3029, 3015, 3005, 2999, 2982, 2974, 2969, 2959, 2948, 2948, 2946, 2942, 2918, 1494, 1489, 1479, 1469, 1463, 1462, 1460, 1457, 1419, 1399, 1386, 1382, 1366, 1341, 1336, 1330, 1324, 1312, 1302, 1280, 1258, 1235, 1232, 1214, 1193, 1133, 1088, 1073, 1071, 1063, 1051, 1036, 1035, 1013, 1006, 994, 970, 922, 897, 893, 851, 831, 769, 762, 728, 717, 698, 532, 502, 472, 451, 425, 364, 336, 309, 286, 245, 241, 213, 193, 171, 165, 152, 140, 122, 116, 103, 86, 79, 76, 67, 45, 43, 18, -674]}, "positions_Å": {"the saddle": "W64 2.33 3.81 12.67; W65 2.14 6.59 12.79; C85 12.24 8.17 16.38; C86 11.31 6.99 16.62; C87 9.85 7.42 16.55; C88 8.83 6.29 16.73; C89 7.39 6.79 16.64; C90 6.38 5.65 16.64; C91 4.93 6.12 16.47; C92 4.01 4.91 16.25; P93 2.33 5.27 15.78; O94 2.12 6.48 14.89; O95 1.79 3.97 15.10; O96 1.57 5.51 17.14; H97 12.10 8.95 17.12; H98 13.30 7.91 16.37; H99 12.03 8.62 15.40; H100 11.48 6.21 15.87; H101 11.50 6.54 17.61; H102 9.68 7.89 15.57; H103 9.66 8.21 17.29; H104 9.00 5.54 15.95; H105 9.00 5.79 17.69; H106 7.27 7.36 15.71; H107 7.18 7.49 17.46; H108 6.47 5.06 17.56; H109 6.62 4.97 15.81; H110 4.60 6.70 17.34; H111 4.87 6.78 15.60; H112 4.41 4.29 15.44; H113 3.96 4.27 17.14; H114 0.93 4.06 14.36; H115 0.71 5.95 17.04", "the path's end": "W64 2.34 3.80 12.80; W65 2.12 6.58 12.79; W77 -2.91 4.36 12.66; W81 -0.22 2.72 12.64; W82 -0.41 5.50 12.62; C85 11.89 10.17 16.42; C86 11.11 8.86 16.43; C87 9.61 9.06 16.34; C88 8.83 7.76 16.37; C89 7.32 7.93 16.27; C90 6.58 6.59 16.25; C91 5.07 6.70 16.14; C92 4.44 5.31 15.96; P93 2.69 5.25 15.60; O94 2.17 6.49 14.86; O95 2.34 3.96 14.87; O96 2.04 5.25 17.04; H97 11.62 10.80 17.28; H98 12.97 10.01 16.44; H99 11.66 10.75 15.52; H100 11.44 8.23 15.59; H101 11.35 8.29 17.34; H102 9.37 9.60 15.40; H103 9.27 9.72 17.14; H104 9.16 7.12 15.53; H105 9.07 7.20 17.28; H106 7.07 8.48 15.35; H107 6.95 8.55 17.10; H108 6.85 6.01 17.15; H109 6.96 6.00 15.40; H110 4.64 7.21 17.01; H111 4.81 7.32 15.27; H112 4.96 4.77 15.15; H113 4.60 4.69 16.85; H114 -1.18 4.15 13.74; H115 1.08 5.37 17.03"}, "notes_on_the_results": {"doubts": ["In the saddle the molecule comes within 2.1 Å of its periodic image, so the values are those of a crowded layer."]}}, {"sort": "scission of one of its C–H bonds", "equation": "OctPO₃H₂ → C₈H₁₈O₃P* + H*, by C–H scission", "reacting_bonds": {"where_the_path's_search_began": "at a C bonded to one C, two H and one P, over one W atom", "bonds_to_break": ["C92–H112"], "pairs_that_the_search_drew_together": ["H112–W72", "C92–W72"]}, "outcome": "One saddle was found on the path. The product has a lower form, which a learned potential found and DFT relaxed, and the way to it wasn't calculated. The reaction energy is that form's.", "doubts": ["Some of these results are doubtful; see the notes after them."], "values": [{"quantity": "barrier, from the bound molecule to the highest saddle", "eV": {"r²SCAN+rVV10": 0.81, "optB88-vdW": 0.89, "rev-vdW-DF2": 0.78, "RPBE": 0.99}, "agreement": "The slab's 3 methods with dispersion span 0.11 eV, or 14% of r²SCAN+rVV10's value."}, {"quantity": "energy of the highest saddle, from the reactants apart", "eV": {"r²SCAN+rVV10": -1.67, "optB88-vdW": -1.43, "rev-vdW-DF2": -1.35, "RPBE": 0.88}, "agreement": "The slab's 3 methods with dispersion agree on the sign, and span 0.32 eV, or 19% of r²SCAN+rVV10's value. RPBE, without dispersion, has the opposite sign to r²SCAN+rVV10."}, {"quantity": "reaction energy with all the products on the surface, from the reactants apart", "eV": {"r²SCAN+rVV10": -2.96, "optB88-vdW": -2.57, "rev-vdW-DF2": -2.5, "RPBE": -0.13}, "agreement": "The slab's 3 methods with dispersion agree on the sign, and span 0.46 eV, or 16% of r²SCAN+rVV10's value. RPBE, without dispersion, has the same sign as r²SCAN+rVV10."}], "states": [{"state": "the saddle", "is": "a saddle", "energy_eV": -1.67, "lengths_Å": {"C92–H112": 1.39, "H112–W72": 1.85, "C92–W72": 2.61}, "imaginary_wavenumber_per_cm": 985, "bonded_neighbours_Å": {"W72": "H112 1.85, C92 2.61, 10 W at 2.72 to 3.24", "C92": "H113 1.10, H112 1.39, C91 1.54, P93 1.77, W72 2.61", "H112": "C92 1.39, W72 1.85"}, "bader_charges_e": {"W72": 0.14, "C92": -0.91, "H112": -0.1, "sum over the atoms from the gas": -0.53}, "work_function_eV": 4.09, "dipole_e_Å": 0.82, "other_bonds_since_the_reactants": "W67–O94 formed"}, {"state": "the settled product", "bonded_neighbours_Å": {"W72": "C92 2.30, 10 W at 2.74 to 3.20", "C92": "H113 1.09, C91 1.53, P93 1.72, W72 2.30", "H112": "W75 1.91, W80 2.04, W76 2.05"}, "bader_charges_e": {"W72": 0.27, "C92": -1.12, "H112": -0.51}, "work_function_eV": 3.78, "dipole_e_Å": 1.07}], "notes_on_the_results": {"doubts": ["In the saddle the molecule comes within 2.3 Å of its periodic image, so the values are those of a crowded layer."]}}], "rates": {"about": "Rates are by transition-state theory, from each named method's energies on r²SCAN+rVV10's structures, with a value for each temperature. The spread is the range of the methods' logarithms. rev-vdW-DF2 and optB88-vdW are close kin, so their agreement shows little. Gases are ideal, with their translation, rigid rotation, symmetry number and spin. Calculated vibrations are r²SCAN+rVV10's harmonic ones, of the whole molecule and of the surface's light atoms that it engages. A small imaginary one counts as real, and any under 50 cm⁻¹ is raised to that. Estimated vibrations come from a rule of ours, which turns a gas's rigid motions into soft vibrations and is fitted to calculated ones, so their prefactors are only typical ones. On 919 calculated states, most of them outside that fit, it misses the free energy's thermal part by 12% on average (about 13-fold in a rate at 280 °C), and by far more with bulky ligands, so it's shifted to match a like calculated state where there is one. Every site is taken to cover 0.2 nm², to match the calculated one, to ignore its neighbours and to trap each molecule that strikes it while it's empty. Desorption follows from that by detailed balance. “At once” marks a constant over kT/h, about 10¹³ s⁻¹, where this theory fails and no spread is given. A reaction's rate is how fast an unreacted site is converted for good, if that were its only reaction. A product can fall back until its by-product leaves, or until a further step uses it up, which is assumed to take a second. Only the time that a site spends unreacted is counted, so a rate can exceed that step's. An H atom that splits off an arriving molecule on a metal is assumed not to return. The rate includes the wait for a molecule, so it can't exceed the collisions, and methods that all reach that limit may still differ on the barrier. Tunnelling, other conformers and a weakly bound molecule's free gliding are left out, so the spread isn't the whole error. These are single steps on an ideal face, and not rates of growth.", "celsius": [150, 250, 350, 450], "gas_pressure_Pa": 10, "log10_collisions_with_a_site_per_second": [4.3, 4.2, 4.2, 4.1], "the_whole_molecule": {"vibrations": "calculated", "entropy_of_adsorption_J_per_mol_K_at_250_C_and_1_bar": -248, "desorption": {"log10_prefactor_per_second_at_250_C": 20.9, "arrhenius_activation_energy_eV_at_250_C": {"r²SCAN+rVV10": 2.49, "rev-vdW-DF2": 2.14, "optB88-vdW": 2.32}, "log10_rate_constant_per_second": {"r²SCAN+rVV10": [-8.7, -3.0, 0.8, 3.6], "rev-vdW-DF2": [-4.6, 0.3, 3.6, 6.0], "optB88-vdW": [-6.7, -1.4, 2.2, 4.7], "spread": [4.1, 3.3, 2.8, 2.4]}}, "log10_share_of_sites_taken_if_it_did_not_react": {"r²SCAN+rVV10": [0.0, 0.0, 0.0, -0.1], "rev-vdW-DF2": [0.0, 0.0, -0.1, -1.8], "optB88-vdW": [0.0, 0.0, 0.0, -0.7], "spread": [0.0, 0.0, 0.1, 1.7]}}, "reactions": [{"equation": "OctPO₃H₂ → C₈H₁₈O₃P* + H*, by O–H scission", "vibrations": "calculated", "over_its_transition_state_from_the_bound_molecule": {"log10_prefactor_per_second_at_250_C": 13.3, "arrhenius_activation_energy_eV_at_250_C": {"r²SCAN+rVV10": 0.1, "rev-vdW-DF2": 0.11, "optB88-vdW": 0.14}, "log10_rate_constant_per_second": {"r²SCAN+rVV10": [12.1, 12.3, 12.5, 12.6], "rev-vdW-DF2": [12.0, 12.3, 12.4, 12.6], "optB88-vdW": [11.7, 12.0, 12.2, 12.4], "spread": [0.4, 0.3, 0.3, 0.2]}}, "log10_reverse_rate_constant_per_second": {"r²SCAN+rVV10": [-8.8, -4.5, -1.6, 0.6], "rev-vdW-DF2": [-7.2, -3.2, -0.4, 1.6], "optB88-vdW": [-7.4, -3.3, -0.6, 1.4], "spread": [1.6, 1.3, 1.2, 1.0]}, "log10_chance_that_a_colliding_molecule_reacts_before_it_leaves": {"r²SCAN+rVV10": [0.0, 0.0, 0.0, 0.0], "rev-vdW-DF2": [0.0, 0.0, 0.0, 0.0], "optB88-vdW": [0.0, 0.0, 0.0, 0.0], "spread": [0.0, 0.0, 0.0, 0.0]}, "log10_rate_per_site_per_second_if_it_were_the_only_reaction": {"r²SCAN+rVV10": [4.3, 4.2, 4.2, 4.1], "rev-vdW-DF2": [4.3, 4.2, 4.2, 4.1], "optB88-vdW": [4.3, 4.2, 4.2, 4.1], "spread": [0.0, 0.0, 0.0, 0.0]}}, {"equation": "OctPO₃H₂ → C₈H₁₈O₃P* + H*, by C–H scission", "note": "By r²SCAN+rVV10 at 450 °C its H could return within a second, so its rate holds only if that H is carried off.", "vibrations": "calculated and estimated", "over_its_transition_state_from_the_bound_molecule": {"log10_prefactor_per_second_at_250_C": 13.3, "log10_rate_constant_per_second": {"r²SCAN+rVV10": [4.8, 6.4, 7.6, 8.4], "rev-vdW-DF2": [5.2, 6.7, 7.8, 8.6], "optB88-vdW": [4.0, 5.7, 7.0, 7.8], "spread": [1.2, 1.0, 0.8, 0.8]}}, "log10_rate_per_site_per_second_if_it_were_the_only_reaction": {"r²SCAN+rVV10": [4.2, 4.2, 4.2, 4.1], "rev-vdW-DF2": [4.2, 4.2, 4.2, 4.1], "optB88-vdW": [3.8, 4.2, 4.2, 4.1], "spread": [0.4, 0.0, 0.0, 0.0]}}]}, "notes_on_the_results": {"doubts": ["The bound molecule comes within 2.0 Å of its periodic image, so its energy includes that contact."]}, "run_times": ["placing of the adsorbate's starts, by geometry alone: 6 s on 4 vCPUs (Intel Xeon).", "relaxations with a learned potential, and not DFT, 2 runs (115 atoms): 1 to 53 s each on one shared H100.", "anneals by molecular dynamics, and relaxations with a learned potential, and not DFT, 3 runs (115 atoms): 35 to 77 s each on one shared H100.", "search for poses with the learned potential PET-MAD-S 1.6.0 and D3 (115 atoms): 1,019 s on 16 vCPUs (AMD EPYC).", "r²SCAN+rVV10 relaxation, with the learned potential PET-MAD choosing the steps, 9 runs (84 to 115 atoms): 105 to 776 s each on 32 vCPUs (AMD EPYC, Intel Xeon).", "r²SCAN+rVV10 single point, with a search for lower electronic states, 10 runs (84 to 115 atoms): 584 to 2,412 s each on 32 vCPUs (AMD EPYC, Intel Xeon).", "r²SCAN+rVV10 relaxation of a molecule in the DFT code, with the learned potential PET-MAD choosing the steps (31 atoms): 38 s on 16 vCPUs (AMD EPYC).", "r²SCAN+rVV10 single point of a molecule in the DFT code, with a search for lower electronic states (31 atoms): 72 s on 16 vCPUs (AMD EPYC).", "search for the step's paths with the learned potential PET-MAD and D3(BJ), 2 runs (115 atoms): 1,661 to 1,960 s each on 32 vCPUs (AMD EPYC).", "r²SCAN+rVV10 search for saddles and their ends in the DFT code, with the learned potential PET-MAD choosing the steps, 2 runs (115 atoms): 10,598 to 11,429 s each on 32 vCPUs (Intel Xeon).", "rev-vdW-DF2 single point of a molecule in the DFT code, with a search for lower electronic states (31 atoms): 25 s on 16 vCPUs (AMD EPYC).", "optB88-vdW single point of a molecule in the DFT code, with a search for lower electronic states (31 atoms): 92 s on 16 vCPUs (Intel Xeon).", "RPBE single point of a molecule in the DFT code, with a search for lower electronic states (31 atoms): 17 s on 16 vCPUs (AMD EPYC).", "rev-vdW-DF2 single point, with a search for lower electronic states, 3 runs (84 to 115 atoms): 445 to 581 s each on 32 vCPUs (AMD EPYC, Intel Xeon).", "optB88-vdW single point, with a search for lower electronic states, 3 runs (84 to 115 atoms): 397 to 915 s each on 32 vCPUs (AMD EPYC, Intel Xeon).", "RPBE single point, with a search for lower electronic states, 3 runs (84 to 115 atoms): 384 to 490 s each on 32 vCPUs (AMD EPYC, Intel Xeon).", "rev-vdW-DF2 single points on 3 structures in the DFT code, with a search for lower electronic states, 2 runs (115 atoms): 1,300 to 3,350 s each on 32 vCPUs (AMD EPYC, Intel Xeon).", "optB88-vdW single points on 3 structures in the DFT code, with a search for lower electronic states, 2 runs (115 atoms): 1,336 to 3,558 s each on 32 vCPUs (AMD EPYC, Intel Xeon).", "RPBE single points on 3 structures in the DFT code, with a search for lower electronic states, 2 runs (115 atoms): 1,078 to 1,967 s each on 32 vCPUs (AMD EPYC, Intel Xeon).", "r²SCAN+rVV10 force constants by finite differences in the DFT code, 21 runs (115 atoms): 904 to 3,827 s each on 32 vCPUs (AMD EPYC, Intel Xeon).", "r²SCAN+rVV10 force constants by finite differences in the DFT code (31 atoms): 1,573 s on 16 vCPUs (AMD EPYC)."]}